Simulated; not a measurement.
{"formula": "Ca2LaRhO6", "space_group": "P2_1/c", "property": "magnetic ground state among collinear orders", "method": {"name": "r²SCAN", "program": "dft", "known_error": "On oxides and halides that come out as metals without a U in our tests, it told rightly whether a magnet has a net moment or is an antiferromagnet in 25 of 44, and gave moments to 32 of 38 that have no magnetic order. Its competing phases and elements may have used any of our builds. Put on one zero, their energies agreed within 0.13 meV per atom in nine of ten, but about one magnetic run in fifty ended in another state."}, "notes": ["The moments are spins alone, and a site's is that within a sphere whose radius is about 0.4 of its atom's shortest bond. That holds only a third to three quarters of a 4d or 5d ion's spin.", "A label such as O1 counts that element's sites, in the structure's order.", "Without a U, r²SCAN can turn an insulating oxide or halide with moments into a metal.", "r²SCAN can give a metal moments that are too large, or that the real one lacks, and can choose the wrong order."], "caution": "Some of these results are doubtful; see the notes after them.", "values": {"magnetic_order": "ferromagnetic", "kind_of_order_is_decided_in_this_method": true, "net_moment_μB_per_formula_unit": 2.0, "magnetisation_T": 0.17, "site_moments_μB": {"Rh": 0.97, "O1": 0.07, "O2": 0.09, "O3": 0.19}, "spin_polarisation_at_fermi_level_percent": -100, "whole_band_gap_of_the_insulating_spin_eV": 2.73, "list_of_orders": [{"order": "parallel spins", "energy_meV_per_magnetic_atom": 0}, {"order": "spins opposed in all of the Rh–Rh pairs at 5.58 Å, all at 5.76 Å and none at 5.95 Å", "energy_meV_per_magnetic_atom": 7.1}, {"order": "spins opposed in half of the Rh–Rh pairs at 5.58 Å, 3/4 at 5.76 Å and half at 5.95 Å", "energy_meV_per_magnetic_atom": 10.1}, {"order": "spins opposed in none of the Rh–Rh pairs at 5.58 Å, half at 5.76 Å and all at 5.95 Å", "energy_meV_per_magnetic_atom": 11.2}]}, "structure": {"cell": {"a": 5.585, "b": 5.952, "c": 9.919, "beta": 124.6}, "sites": [["Ca", "4e", 0.2464, 0.0536, 0.7343], ["La", "2a", 0, 0, 0], ["Rh", "2d", 0.5, 0, 0.5], ["O", "4e", 0.1555, 0.0721, 0.2752], ["O", "4e", 0.2534, 0.6714, 0.0465], ["O", "4e", 0.4226, 0.2309, 0.0796]], "relaxed_in": "r²SCAN", "starting_structure": "a calculated one from the Alexandria database"}, "ground_state": {"method": "r²SCAN", "program": "dft", "energy_above_hull_meV_per_atom": 109}, "notes_on_the_results": {"notes": ["By their coarse meshes of k-points, the list's energies can be several meV off.", "The polarisation is averaged over about 0.1 eV, and is negative since it favours the minority spin.", "This is the lowest state found from ten collinear starts. The list's distances and energies, per Rh, are from rougher runs with fewer k-points, on the structure relaxed from parallel spins. With the two compared states relaxed and with the full k-points, the best other state lies 5.9 meV per Rh higher. The gap depends on the magnetic order: on the k-points of the final runs in r²SCAN, an order with opposed spins at +5.9 meV per Rh has a gap of about 0.3 eV, where the given order has none. The list leaves out further states, from +11.9 up.", "It is a half-metal, with its gap in the majority spin.", "The ground state leaves out spin–orbit coupling, which is strong on Rh, and can change or remove the moments, and with them the order and any gap."]}}